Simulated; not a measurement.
{"material": "amorphous Hf₀.₉P₀.₁O₂.₀₅ on monolayer MoS₂", "family": "amorphous insulators on monolayer channels", "design": {"channel": "MoS2", "host": "Hf", "guest": "P", "share": 0.1, "nitrogen": 0}, "what": "one periodic stack of amorphous Hf₀.₉P₀.₁O₂.₀₅ and monolayer MoS₂, with two interfaces", "formula": "Hf33Mo12H8O80P4S24", "method": "A stack is periodic, with one perfect trigonal prismatic sheet of 12 formula units between the two faces of a film of the insulator. The film was melted and quenched alone by the learned potential PET-MAD, with every mass set to 25 u, and four hydrogens on each face, which extra anions balance (two H₂O in an oxide). Restraints kept it within 21 Å, the anions apart, and each hydrogen on an anion near its face. That potential, with D3's dispersion, laid the sheet on the film and set the stack's height. Then r²SCAN+rVV10 relaxed its atoms for up to about eight steps at Γ, and r²SCAN at one other k-point lined up the sheet and the film's middle by the potentials at their atoms. The insulator's edges are medians over 6 cells of the glass alone, which PET-MAD quenched and r²SCAN relaxed. They are from PBE0 with 1/ε∞ of exact exchange, in one snapshot of PET-MAD's zero-point and 300 K vibrations. The sheet is cut from the 2H crystal, as r²SCAN+rVV10 relaxes that. Its edges are the free sheet's in HSE06, each moved as spin–orbit coupling moves r²SCAN's. The code is our DFT code, but for the crystal, the spin–orbit shifts and the glass's ε∞, which are VASP's.", "check_against_measurements": {"summary": "This method failed its check, against 20 barriers for holes by photoemission on MoS₂ and WS₂ of one or more layers. A change of insulator was 1.31 eV off (root mean square), where 0.5 was allowed and predicting no change gives 1.28. The values were 1.0 eV off, and the worst, one each of TiO₂ and ZnO, 2.5 eV. Three changes of channel on silica were 0.95 eV off, against 0.57. Six conduction edges by internal photoemission were from 0.4 eV too low to 1.4 eV too high. These figures are from before hydrogen was tethered to the anions in the melt. The channel's gap, which the barrier for electrons subtracts, is unchecked, as are the density, the permittivity and the bonds.", "properties": {}}, "caveats": ["The barriers rest on the dipoles of the film's faces, which the potential and the assumed amount of hydrogen set, and the standard errors leave that out. The potential feels no long-range field, and nothing keeps a film unpolarised. So a stack's barriers are for the film's middle, between faces whose own can differ by 2 eV. An insulator that is grown on a sheet may meet it quite differently, and its screening of the sheet's gap isn't included.", "A stack has a gap if r²SCAN gives it over 0.3 eV at its one k-point. The others are averaged in, and the mean is unsound if they are the majority.", "By our own rule, a cell is partly crystallised if its cations' strongest Bragg peak is over half a perfect crystal's. Glassy ones have 0.15 to 0.4 of it, and some lie between.", "The hybrid's gaps of these glasses can miss those of real films by about 2 eV either way. Silica's is 9.9 eV against a measured 8.9 (Afanas'ev and Stesmans, 2000).", "The quick quench leaves defects in some films, such as molecules of water, or silicon with under four anions."], "against_photoemission": "This very pair wasn't compared. In the check's HfO₂ on multilayer MoS₂, the barrier for holes is 0.19 eV above the median of 2 series of measurements (whose values span 0.2 eV). This design may miss by another amount.", "this_stack": {"electron_barrier_ev": 2.3, "hole_barrier_ev": 2.01, "r2scan_gap_at_one_k_point_ev": 2.122}, "mean_of_all_stacks": {"electron_barrier_ev": 2.424, "hole_barrier_ev": 1.885, "percent_with_a_gap": 100.0}, "partly_crystallised": false, "strongest_bragg_peak_of_the_cations": 0.217, "closest_pair_across_without_hydrogen": {"atoms": "S–O", "angstrom": 2.85}, "hydrogens_on_no_anion": 0, "oxygens_with_two_or_more_hydrogens": 0, "quench_ps": 14.1, "structure_from_learned_potential": {"lattice_angstrom": [[11.0, 0.0, 0.0], [-5.5, 9.526, 0.0], [0.0, 0.0, 24.289]], "sites_fractional": [["Mo", 0.163, 0.6519, 0.0585], ["S", 0.8292, 0.3186, 0.995], ["S", 0.8307, 0.3174, 0.1231], ["Mo", 0.3298, 0.9848, 0.0593], ["S", 0.995, 0.6514, 0.9952], ["S", 0.9979, 0.6523, 0.1233], ["Mo", 0.1629, 0.1518, 0.0591], ["S", 0.8308, 0.8198, 0.9959], ["S", 0.8304, 0.8199, 0.1234], ["Mo", 0.3308, 0.4853, 0.0587], ["S", 0.997, 0.151, 0.9948], ["S", 0.9971, 0.1528, 0.1229], ["Mo", 0.4975, 0.8186, 0.0589], ["S", 0.1638, 0.4852, 0.9945], ["S", 0.1615, 0.484, 0.1214], ["Mo", 0.4958, 0.3173, 0.0605], ["S", 0.1628, 0.9847, 0.9954], ["S", 0.1636, 0.9859, 0.1234], ["Mo", 0.664, 0.6521, 0.0595], ["S", 0.3308, 0.3179, 0.9954], ["S", 0.3285, 0.319, 0.1236], ["Mo", 0.8309, 0.9864, 0.0593], ["S", 0.4981, 0.6522, 0.995], ["S", 0.4977, 0.6524, 0.1227], ["Mo", 0.6638, 0.1517, 0.0593], ["S", 0.3305, 0.819, 0.9949], ["S", 0.3299, 0.8176, 0.1229], ["Mo", 0.8304, 0.4841, 0.06], ["S", 0.4965, 0.1528, 0.996], ["S", 0.4968, 0.1504, 0.1238], ["Mo", 0.9968, 0.8188, 0.0595], ["S", 0.6626, 0.4824, 0.9975], ["S", 0.6637, 0.4854, 0.1243], ["Mo", 0.9956, 0.3168, 0.0582], ["S", 0.6644, 0.9858, 0.9951], ["S", 0.6637, 0.9854, 0.1232], ["Hf", 0.5798, 0.2175, 0.7069], ["Hf", 0.4144, 0.5861, 0.6655], ["O", 0.506, 0.57, 0.5947], ["O", 0.1453, 0.4675, 0.4456], ["O", 0.1153, 0.7265, 0.3829], ["O", 0.183, 0.9769, 0.3496], ["O", 0.8457, 0.9132, 0.7001], ["O", 0.8646, 0.8473, 0.8347], ["O", 0.3758, 0.3007, 0.3565], ["P", 0.24, 0.8374, 0.5353], ["O", 0.6382, 0.568, 0.8029], ["O", 0.9148, 0.7467, 0.7497], ["O", 0.6906, 0.9386, 0.7781], ["Hf", 0.7998, 0.0066, 0.5168], ["O", 0.9472, 0.8369, 0.5954], ["Hf", 0.0011, 0.8755, 0.5144], ["O", 0.3269, 0.2835, 0.5738], ["O", 0.3386, 0.857, 0.4851], ["O", 0.6915, 0.5481, 0.541], ["O", 0.5879, 0.835, 0.281], ["Hf", 0.0087, 0.8848, 0.676], ["O", 0.9163, 0.2844, 0.3671], ["Hf", 0.5099, 0.0968, 0.4791], ["O", 0.8963, 0.6955, 0.456], ["O", 0.8962, 0.1295, 0.4461], ["O", 0.3806, 0.2727, 0.779], ["O", 0.4016, 0.7549, 0.8488], ["O", 0.1497, 0.0835, 0.6442], ["O", 0.4994, 0.1045, 0.7769], ["O", 0.6365, 0.7826, 0.4195], ["Hf", 0.4103, 0.1546, 0.5973], ["O", 0.8935, 0.2755, 0.7573], ["O", 0.4979, 0.0446, 0.559], ["O", 0.2162, 0.0568, 0.8559], ["Hf", 0.8442, 0.0893, 0.7258], ["O", 0.7709, 0.1327, 0.5673], ["O", 0.4281, 0.2456, 0.6742], ["O", 0.6865, 0.6315, 0.9005], ["O", 0.5785, 0.4647, 0.4454], ["O", 0.0502, 0.4725, 0.8615], ["O", 0.3737, 0.753, 0.3895], ["O", 0.5091, 0.2627, 0.5241], ["O", 0.7827, 0.6388, 0.6577], ["O", 0.6848, 0.8783, 0.5877], ["O", 0.2805, 0.7795, 0.5833], ["P", 0.6604, 0.5144, 0.8574], ["Hf", 0.1228, 0.2241, 0.5976], ["O", 0.379, 0.5595, 0.4915], ["O", 0.4645, 0.0216, 0.873], ["P", 0.9186, 0.1461, 0.3843], ["O", 0.0444, 0.9615, 0.4369], ["O", 0.2273, 0.5882, 0.6687], ["O", 0.6084, 0.9671, 0.4801], ["O", 0.1451, 0.9938, 0.7426], ["Hf", 0.7145, 0.2537, 0.3752], ["Hf", 0.7279, 0.7134, 0.5916], ["O", 0.2396, 0.9785, 0.5489], ["Hf", 0.0863, 0.4054, 0.7112], ["O", 0.7901, 0.0324, 0.3534], ["P", 0.2256, 0.4251, 0.4849], ["Hf", 0.062, 0.5222, 0.384], ["Hf", 0.8397, 0.3248, 0.5986], ["O", 0.1664, 0.5347, 0.32], ["O", 0.1245, 0.7603, 0.8355], ["O", 0.3399, 0.6061, 0.2255], ["O", 0.6881, 0.1002, 0.685], ["Hf", 0.7357, 0.7645, 0.7658], ["O", 0.0077, 0.0749, 0.5409], ["Hf", 0.2269, 0.1448, 0.3993], ["O", 0.6882, 0.2693, 0.4529], ["O", 0.1537, 0.3857, 0.5405], ["Hf", 0.213, 0.6434, 0.8125], ["Hf", 0.2438, 0.2055, 0.7194], ["Hf", 0.2844, 0.7933, 0.6723], ["O", 0.9126, 0.8907, 0.3218], ["Hf", 0.888, 0.5713, 0.7045], ["Hf", 0.6987, 0.8065, 0.3433], ["O", 0.793, 0.5015, 0.8555], ["O", 0.6437, 0.2699, 0.6236], ["O", 0.0588, 0.1658, 0.3655], ["O", 0.5369, 0.0684, 0.3803], ["O", 0.4712, 0.7955, 0.6525], ["O", 0.0833, 0.7507, 0.6732], ["O", 0.3454, 0.0794, 0.4369], ["O", 0.56, 0.657, 0.7197], ["Hf", 0.5887, 0.9841, 0.6171], ["Hf", 0.505, 0.9248, 0.8051], ["O", 0.3386, 0.8105, 0.7539], ["Hf", 0.4749, 0.7691, 0.4566], ["O", 0.0582, 0.1936, 0.7371], ["O", 0.3467, 0.8536, 0.2957], ["O", 0.0211, 0.545, 0.7609], ["Hf", 0.3651, 0.6799, 0.2994], ["Hf", 0.3243, 0.9123, 0.3675], ["O", 0.7466, 0.208, 0.8532], ["O", 0.2528, 0.3694, 0.6696], ["O", 0.4186, 0.0095, 0.6575], ["Hf", 0.4816, 0.4334, 0.5259], ["O", 0.9755, 0.2453, 0.6414], ["O", 0.6272, 0.3434, 0.3249], ["Hf", 0.412, 0.1756, 0.8386], ["O", 0.5372, 0.3717, 0.8757], ["O", 0.2296, 0.496, 0.7697], ["O", 0.8569, 0.4711, 0.3945], ["O", 0.7968, 0.8215, 0.5129], ["O", 0.2603, 0.3148, 0.463], ["Hf", 0.061, 0.8884, 0.8161], ["O", 0.8749, 0.4396, 0.5328], ["O", 0.5017, 0.6105, 0.3335], ["O", 0.7602, 0.6587, 0.3556], ["Hf", 0.7806, 0.4924, 0.4771], ["Hf", 0.9768, 0.7971, 0.3836], ["O", 0.9439, 0.4553, 0.6597], ["Hf", 0.8666, 0.39, 0.815], ["Hf", 0.5574, 0.4775, 0.3652], ["O", 0.7313, 0.393, 0.7439], ["O", 0.0899, 0.7445, 0.5164], ["H", 0.5377, 0.2716, 0.3104], ["H", 0.9764, 0.9894, 0.3159], ["H", 0.256, 0.5282, 0.2109], ["H", 0.6048, 0.9253, 0.269], ["H", 0.699, 0.1858, 0.8881], ["H", 0.0599, 0.4372, 0.8966], ["H", 0.4078, 0.9539, 0.9007], ["H", 0.7556, 0.7242, 0.8837]]}, "structure_after_r2scan": {"lattice_angstrom": [[11.0, 0.0, 0.0], [-5.5, 9.526, 0.0], [0.0, 0.0, 24.289]], "sites_fractional": [["Mo", 0.161, 0.6249, 0.0635], ["S", 0.8265, 0.2907, 0.9993], ["S", 0.8282, 0.2905, 0.1283], ["Mo", 0.3276, 0.9575, 0.0643], ["S", 0.9936, 0.6245, 0.9995], ["S", 0.9953, 0.6245, 0.1284], ["Mo", 0.1611, 0.1243, 0.0642], ["S", 0.8294, 0.7928, 0.0004], ["S", 0.8277, 0.7911, 0.1285], ["Mo", 0.3285, 0.458, 0.0635], ["S", 0.9944, 0.1232, 0.9994], ["S", 0.9944, 0.1248, 0.1283], ["Mo", 0.494, 0.7905, 0.0638], ["S", 0.1609, 0.4576, 0.999], ["S", 0.1595, 0.4563, 0.1266], ["Mo", 0.4943, 0.2911, 0.065], ["S", 0.1612, 0.9576, 0.9998], ["S", 0.1612, 0.9578, 0.1287], ["Mo", 0.6617, 0.6246, 0.0636], ["S", 0.3283, 0.2902, 0.9999], ["S", 0.3272, 0.2918, 0.1286], ["Mo", 0.828, 0.9581, 0.0643], ["S", 0.4948, 0.6246, 0.9992], ["S", 0.496, 0.6244, 0.1274], ["Mo", 0.6609, 0.1243, 0.0643], ["S", 0.3279, 0.7918, 0.9993], ["S", 0.3275, 0.7904, 0.1282], ["Mo", 0.8283, 0.4576, 0.0643], ["S", 0.4945, 0.1257, 0.0007], ["S", 0.4943, 0.1237, 0.129], ["Mo", 0.9949, 0.7913, 0.0643], ["S", 0.661, 0.456, 0.0008], ["S", 0.662, 0.4587, 0.1288], ["Mo", 0.9934, 0.2898, 0.0632], ["S", 0.6611, 0.9579, 0.9997], ["S", 0.6603, 0.957, 0.1284], ["Hf", 0.5764, 0.2199, 0.7079], ["Hf", 0.4137, 0.5953, 0.6622], ["O", 0.5102, 0.5794, 0.5921], ["O", 0.1605, 0.478, 0.4405], ["O", 0.1229, 0.7383, 0.3802], ["O", 0.193, 0.9905, 0.3459], ["O", 0.8382, 0.9281, 0.7068], ["O", 0.8537, 0.8488, 0.8366], ["O", 0.3852, 0.3113, 0.3537], ["P", 0.2435, 0.8476, 0.5339], ["O", 0.6281, 0.5677, 0.8067], ["O", 0.9042, 0.7526, 0.7504], ["O", 0.6671, 0.9218, 0.7867], ["Hf", 0.805, 0.0202, 0.5156], ["O", 0.9497, 0.8508, 0.593], ["Hf", 0.0053, 0.8877, 0.5121], ["O", 0.3363, 0.291, 0.573], ["O", 0.346, 0.8641, 0.4858], ["O", 0.699, 0.5584, 0.5387], ["O", 0.5926, 0.8427, 0.2777], ["Hf", 0.9966, 0.8942, 0.6758], ["O", 0.9256, 0.2966, 0.3651], ["Hf", 0.5152, 0.1059, 0.4798], ["O", 0.8989, 0.7059, 0.4532], ["O", 0.9009, 0.1396, 0.4437], ["O", 0.3672, 0.2786, 0.7795], ["O", 0.3842, 0.759, 0.8512], ["O", 0.1421, 0.0916, 0.6433], ["O", 0.4873, 0.1096, 0.7779], ["O", 0.6464, 0.7994, 0.4162], ["Hf", 0.4176, 0.1614, 0.5975], ["O", 0.892, 0.2932, 0.7496], ["O", 0.5017, 0.0479, 0.5597], ["O", 0.2024, 0.0599, 0.8568], ["Hf", 0.8286, 0.0889, 0.7439], ["O", 0.7733, 0.1419, 0.5672], ["O", 0.4252, 0.2468, 0.675], ["O", 0.6824, 0.626, 0.9047], ["O", 0.5852, 0.4723, 0.4434], ["O", 0.0387, 0.4739, 0.8595], ["O", 0.3799, 0.7657, 0.3869], ["O", 0.5219, 0.2729, 0.5247], ["O", 0.7878, 0.6656, 0.6573], ["O", 0.6878, 0.8887, 0.5856], ["O", 0.2713, 0.786, 0.5838], ["P", 0.6447, 0.508, 0.8607], ["Hf", 0.1331, 0.2378, 0.5935], ["O", 0.3958, 0.5743, 0.4862], ["O", 0.4553, 0.0309, 0.8746], ["P", 0.9275, 0.1583, 0.3821], ["O", 0.0543, 0.9727, 0.4346], ["O", 0.2269, 0.5983, 0.667], ["O", 0.6157, 0.9817, 0.4767], ["O", 0.1325, 0.0019, 0.743], ["Hf", 0.7198, 0.2609, 0.3719], ["Hf", 0.7298, 0.7248, 0.5875], ["O", 0.2478, 0.9919, 0.5465], ["Hf", 0.0812, 0.4113, 0.7057], ["O", 0.8004, 0.0451, 0.3501], ["P", 0.2426, 0.4399, 0.4805], ["Hf", 0.0695, 0.5335, 0.3821], ["Hf", 0.8496, 0.339, 0.5956], ["O", 0.1709, 0.5448, 0.3178], ["O", 0.1133, 0.7655, 0.8356], ["O", 0.3417, 0.5993, 0.2254], ["O", 0.6858, 0.0944, 0.6932], ["Hf", 0.7223, 0.762, 0.7676], ["O", 0.0134, 0.0883, 0.5375], ["Hf", 0.2372, 0.1548, 0.3965], ["O", 0.6893, 0.2758, 0.4489], ["O", 0.1746, 0.4046, 0.5365], ["Hf", 0.2012, 0.6477, 0.8115], ["Hf", 0.2359, 0.2117, 0.718], ["Hf", 0.2806, 0.8012, 0.6712], ["O", 0.9212, 0.9014, 0.3196], ["Hf", 0.8844, 0.5835, 0.7031], ["Hf", 0.7071, 0.8192, 0.34], ["O", 0.7663, 0.4772, 0.8581], ["O", 0.6484, 0.2662, 0.6259], ["O", 0.0686, 0.1781, 0.3648], ["O", 0.5429, 0.0777, 0.3727], ["O", 0.4706, 0.8034, 0.6501], ["O", 0.0817, 0.7673, 0.675], ["O", 0.3547, 0.0886, 0.4347], ["O", 0.5516, 0.6559, 0.719], ["Hf", 0.5975, 0.9966, 0.6198], ["Hf", 0.489, 0.9267, 0.8076], ["O", 0.3292, 0.8143, 0.7538], ["Hf", 0.4839, 0.7832, 0.4532], ["O", 0.0472, 0.2008, 0.733], ["O", 0.3488, 0.8562, 0.2906], ["O", 0.0099, 0.5591, 0.761], ["Hf", 0.3708, 0.6857, 0.2975], ["Hf", 0.3322, 0.9234, 0.3612], ["O", 0.7496, 0.1944, 0.8391], ["O", 0.2548, 0.3782, 0.6681], ["O", 0.4225, 0.0171, 0.6583], ["Hf", 0.4889, 0.4409, 0.5245], ["O", 0.9979, 0.2873, 0.6278], ["O", 0.6372, 0.3578, 0.3233], ["Hf", 0.396, 0.1796, 0.8385], ["O", 0.5142, 0.3715, 0.8791], ["O", 0.2149, 0.5008, 0.7676], ["O", 0.8642, 0.4809, 0.3926], ["O", 0.8007, 0.8344, 0.5097], ["O", 0.2768, 0.3274, 0.4605], ["Hf", 0.0489, 0.892, 0.8159], ["O", 0.88, 0.4469, 0.5283], ["O", 0.5072, 0.6212, 0.3328], ["O", 0.766, 0.6701, 0.3531], ["Hf", 0.7859, 0.5017, 0.4734], ["Hf", 0.9839, 0.8073, 0.3816], ["O", 0.9422, 0.4733, 0.6569], ["Hf", 0.8601, 0.3982, 0.8099], ["Hf", 0.5654, 0.4891, 0.3635], ["O", 0.7257, 0.403, 0.7424], ["O", 0.0948, 0.7583, 0.5126], ["H", 0.5474, 0.2875, 0.3082], ["H", 0.9858, 0.9995, 0.3124], ["H", 0.2551, 0.5176, 0.2148], ["H", 0.61, 0.9313, 0.2632], ["H", 0.7115, 0.1789, 0.876], ["H", 0.0467, 0.4402, 0.895], ["H", 0.3989, 0.9661, 0.9032], ["H", 0.7488, 0.7188, 0.8873]]}, "definitions": "The barrier for holes is the channel's valence edge less the insulator's, and that for electrons is the insulator's conduction edge less the channel's. By our own rule, the glass's valence edge passes over one filled level for every 20 anions, which in oxides usually puts it 0.2 to 0.7 eV under the highest, and with nitrogen can put it further. Its conduction edge passes over up to as many empty levels that are spread over fewer than ten atoms.", "run_times": ["r²SCAN and HSE06 on the channel in our DFT code, 2 runs (3 to 12 atoms): 8 to 30 s each on 16 vCPUs (AMD EPYC, Intel Xeon).", "melt, quench and vibrations of the glass with PET-MAD, 6 runs (110 atoms): 2,249 to 2,726 s each on 4 vCPUs (AMD EPYC).", "r²SCAN relaxation of the glass in our DFT code, 6 runs (110 atoms): 255 to 842 s each on 16 vCPUs (AMD EPYC).", "levels of the glass in our DFT code, once with HSE06 and twice with dielectric-dependent PBE0, 6 runs (110 atoms): 584 to 987 s each on 16 vCPUs (AMD EPYC, Intel Xeon).", "melt and quench of the film with PET-MAD, 16 runs (125 atoms): 1,835 to 2,173 s each on 4 vCPUs (AMD EPYC).", "relaxation of the sheet on the film with PET-MAD and D3, 16 runs (161 atoms): 470 to 1,150 s each on 4 vCPUs (AMD EPYC).", "r²SCAN+rVV10 relaxation of the stack in our DFT code, 16 runs (161 atoms): 101 to 200 s each on 16 vCPUs (AMD EPYC, Intel Xeon)."]}